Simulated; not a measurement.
{"film": "Ni2Si", "face": "δ-Ni₂Si(100)", "precursor": "Ni(CH2CHCH2)2", "co_reactants": ["SiH4"], "about": "A calculated cycle of thermal atomic layer deposition (ALD), in growth on one face of the film itself, so it says nothing of nucleation on another material. Its values are calculated, and use a measurement only where they say so. The precursor and the process may never have been tried, and volatility wasn't calculated. * marks an adsorbed species, (g) a gas and (s) a solid. Formulas show which atoms are joined, and no multiple bonds.", "caveat": "In rev-vdW-DF2's tests of this slab with Cl, CO and an adatom, a finer k-mesh than the energies' moved an energy of adsorption by up to 0.007 eV (0.5%), a wider cell (where the site was the same) by 0.009 eV (0.7%), and more held layers by 0.07 eV (5.0%), where the percentages are of those energies' mean size. The film is taken to be this form of the crystal, though it may grow in another, or be amorphous.", "series": ["Thermal ALD on δ-Ni₂Si(100) with SiH4, in which the metal's precursor changes", "Thermal ALD on δ-Ni₂Si(100) from Ni(CH2CHCH2)2, in which the co-reactant changes", "Thermal ALD from Ni(CH2CHCH2)2 and SiH4, in which the film or its face changes"], "conditions": "Ni(CH2CHCH2)2 at 10 Pa for 2 s, then SiH4 at 100 Pa for 10 s, each followed by 5 s in vacuum.", "method": {"slab": "The slab was cut from the crystal at rev-vdW-DF2's lattice (a = 5.016, b = 3.715, c = 7.040 Å), and is 6.9 Å thick, with its lowest 44% of atoms held and Ni outermost. In rev-vdW-DF2 it had the lowest surface energy, by only 1 to 3%, of 57 endings of 9 low-index faces that aren't polar, each in its smallest cell, at chemical potentials midway between those of the film's equilibria with its two neighbouring solids.", "dft": "Plane-wave PAW DFT in our DFT code. Each adsorbed fragment and each step was calculated alone on a slab about 11 to 14 Å wide. Learned potentials proposed poses and paths, and rev-vdW-DF2 gave the structures and the adsorbates' harmonic vibrations. r²SCAN+rVV10, optB88-vdW and RPBE are single points on those. optB88-vdW is close kin to rev-vdW-DF2, so their agreement shows little. RPBE has no dispersion, and can leave a molecule unbound on those structures, which acts as a false barrier to its landing, so its kinetics means little for bulky precursors.", "network": "The steps were listed by rule: the loss of each ligand, the scissions of small fragments, chosen transfers of H and of ligands, and the ways to volatile products. A step outside that list may be faster. A metal complex or silane that any of our cycles doses is taken only in the pose in which it lands, even where a step makes it on the face. Some have a form that is lower by 0.2 to about 2 eV, so such a step can be far too slow. A larger ligand breaks down only by the one or two routes that a rough search with the learned potential PET-MAD found easiest, and takes H in one order. That choice matters: for one Ru precursor, adding other cycles' carbon fragments cut the growth 7 to 600 times, and the precursor's own deposition thousands of times.", "rates": "Harmonic transition-state theory, on the adsorbates' own modes less a saddle's lowest, with those under 50 cm⁻¹ raised to that, and ideal gases with their full entropy. There's no tunnelling, and equivalent paths count once. Diffusion and a molecule's landing in its adsorbed state are assumed to have no barrier. An atom joins or leaves a solid, with no barrier, as a bare adatom. On a flat face a lone one usually lies well above the solid, so the last ligand may leave more easily at a real step or island. A metal atom can also do so with one of the face's O, as at a kink, and in a further run with one halogen. Either can give etching, which may or may not be real. Where DFT's layers of a compound film's own elements, or of Al or Zn, gather into islands, atoms also pass straight between those and the solids, which can speed etching as well as growth, though a step's values are a lone adatom's. Other atoms first have to leave theirs.", "simulation": "Our own mean-field rate equations, with 15 sites a nm² and nothing fitted to measurements, ran from the clean face for up to 100 cycles. Residues can go on building up for thousands, so even a growth that isn't marked as still changing may later fall, or stop. By-products never return, one with a metal, Si or B but no C or H leaves no faster than its vapour pressure in that functional allows (where it isn't also a reactant, and the calculated solids and 100 Pa of O2 can make it up; RPBE's is often many powers of ten above the others', and can give false etching), and the face keeps its structure. In a cycle, residues stay on top and block the face, and a solid that their chemical potentials favour is only noted. The precursor was also run by itself, on the steps that all its cycles on this face share, and once more with its metal's carbides, nitrides, oxides and phosphides free to grow and one atomic layer of the film within reach. Any carbon of its own can also become graphite, with no barrier, in a third such run, and in no other. In those three its own O, and its N except on a nitride, are crowded as its other fragments are. No other solid has a surface of its own, so the model can miss the growth of an oxide that ends a real window. The cycles ended sooner only where they repeated exactly, or were very slow to integrate. Any others are marked as still changing if their deposit varied by over 5% plus 0.005 atoms a nm² in the last 30, unless they swing. A swing's mean can depend on the time steps. The metal and each calculated compound of the film's two elements can grow, with no barrier to nucleation or to mixing, though a bare metal atom reaches a compound only through its pure solid, and one atomic layer of the earlier film can react in each cycle, or in the whole of a reactant's run by itself. Many windows rest on that depth. Si or B that nothing takes up stays adsorbed, so its dose limits itself by assumption. Bare foreign adatoms that are under 1e-20 a site name no solid, unless the face also holds islands of them, or bare carbon chains.", "crowding": "A fragment's binding weakens as in DFT's layers of it, or of one with the same two or more atoms other than H, and steeply beyond the densest, which a small cell can make too sharp for a large ligand. Any other, and NH3, is raised by the layer's spreading pressure times its van der Waals footprint, and if it's volatile by at most its binding. Any attraction in DFT's layers is left out, unless single atoms gather into islands. A gas with a calculated vapour pressure counts as volatile above 1e-4 Pa, a sharp switch that can itself start or stop the growth. Only this cycle's own layers lend their curves, so another cycle on this face may crowd the same fragment differently. A molecule that may lie on top of the layer takes almost no room, so one that evaporates slowly can pile up past a layer. A metal complex's saddle is raised as its reactants are, and any other by the mean of its two sides. There are no hydrogen bonds between unlike species, so NH3 and H2O are hindered too much. In 5678 of our rev-vdW-DF2 calculations of a fragment or a saddle in a layer of another, made after this rule was chosen, the mean rise was 0.52 eV, and 0.80 eV by this rule, whose mean error was 0.50 eV (77% of the rises' mean size). 40% of those layers were of O, CO, Cl or F, and 75% on pure metals. A full layer can jam, since a step's products need their whole size in it, which can give a false lack of growth. Growth can be very sensitive to those sizes: making one residue 7% smaller cut one cycle's a hundredfold, and giving fragments that differ only in H their own sizes, in place of one, moved some onsets by over 200 K, in several functionals alike. The model also assumes that H crowds only H, that bare metal atoms crowd only each other, that a co-reactant's own O, N, halogen, Si, B, Al or Zn species crowd only each other (but for O beside a halide or oxide precursor), and that all the rest crowd each other. In DFT's layers those groups do crowd each other. The assumption stands in for a real layer's defects and for reactions on top of it, so the groups' amounts can add up to more than a real face holds. One further run has a single group. Where a layer was calculated in two cells, and its lone fragment binds more strongly in the wider one than in the narrower, that gain is left out, as is any smaller repulsion."}, "checks_against_measurements": ["This model missed our pass mark against published processes (70% of each outcome right, and temperatures within 50 K, better than guessing their median and 75% in order). So did an earlier version, whose cases guided its changes. It ran at its own doses, on flat faces, and is fitted to no case, but wasn't built blind to any. Growth counted, self-limited or not, at any temperature that the paper tried, unless one foreign solid stayed favoured. The figures are rev-vdW-DF2's. Its new cases are too few for a pass. Of 6 processes that grew the metal, it grew it in 3, but all of those are just old cases with one more dose. In 6 that grew an oxide or a nitride, it grew no metal, but nothing else either. For 7 precursors, its temperatures of decomposition were a mean 219 K from the published ones (42% of the absolute temperature; +162 K with its sign), or 120 K (23%; +40 K) if their carbon can become graphite, against 85 K for guessing their median. Many of the published ones are only upper bounds, and one is disputed. On the old cases, which are no test of the changes, it grew the metal in 19 of the 24 that did (RPBE in 4, and rev-vdW-DF2 in 2 if every adsorbate crowds every other), and wrongly in 3 of the 11 that didn't. It was off by 78 K (16%; +58 K) in 18 lowest reported temperatures of growth, against 47 K for guessing, and by 267 K (50%; +255 K) in 8 of decomposition, or 126 K (24%; +37 K) with graphite, against 86 K. Temperatures outside 50 to 650 °C count as those ends, and without graphite 9 of the 15 precursors didn't decompose below 650 °C. Most of the processes that grew the metal burn the ligands of Ru, Rh or Ir, and none confirms the model's growth from a chloride, or of a silicide or an aluminide.", "Against the tabulated enthalpies of 26 whole reactions of 12 precursors (halides, carbonyls and RuO₄), for each molecule of precursor, the mean absolute error was 1.57 eV (47% of the mean size) in rev-vdW-DF2, 1.59 (47%) in r²SCAN+rVV10, 1.94 (57%) in optB88-vdW and 1.76 (52%) in RPBE. Every one was too far uphill in every method, so the methods' spread doesn't show this error. VASP repeated three of them in all but RPBE, and was a further 0.05 to 0.36 eV uphill (2% to 13% of the error). In rev-vdW-DF2, 93 differences between them of over 0.3 eV (5.1 on average) were 15% off, and 95% had the right sign. So rev-vdW-DF2 missed our pass mark (0.5 eV and 15%). For 3 that burn two precursors' ligands, the mean absolute error was 5.53 eV (8.9% of the mean size) in rev-vdW-DF2, 4.46 (7.1%) in r²SCAN+rVV10, 5.67 (9.1%) in optB88-vdW and 4.88 (7.8%) in RPBE. So rev-vdW-DF2 missed our pass mark (the same).", "Against 15 barriers of small molecules on Ru, Rh, Ir and NiAl, derived from measurements (three are those of functionals that match molecular beams, one of them RPBE), the mean absolute error was 0.41 eV (46% of the mean size) in rev-vdW-DF2, 0.50 (55%) in r²SCAN+rVV10, 0.35 (39%) in optB88-vdW and 0.16 (18%) in RPBE. On average rev-vdW-DF2 put the 7 from the gas 0.56 eV (77%) too low, the 5 splittings on the surface 0.29 eV (31%) too low and the 3 recombinations 0.28 eV (22%) too high. In rev-vdW-DF2, 29 differences between them of over 0.2 eV (0.87 on average) were 58% off, and 86% had the right sign. So rev-vdW-DF2 missed our pass mark (0.2 eV and 25%, with differences under 50% off and 85% right in sign). RPBE met it. Trends between faces are barely tested. No measured case had a halogen, a precursor or a large ligand, or was on Mo or a silicide.", "Against 9 binding energies of H, O and small molecules on Ru, Rh and Ir, derived from measurements, the mean absolute error was 0.33 eV (29% of the mean size) in rev-vdW-DF2, 0.49 (43%) in r²SCAN+rVV10, 0.33 (29%) in optB88-vdW and 0.29 (25%) in RPBE. In rev-vdW-DF2, all of them were too strong. RPBE's error is mostly that of NH₃ and two alkanes, which it binds too weakly or not at all. In rev-vdW-DF2, 7 differences between them of over 0.2 eV (0.61 on average) were 25% off, and 100% had the right sign. So rev-vdW-DF2 missed our pass mark (0.2 eV and 25%, with differences under 50% off and 85% right in sign). Trends between faces are barely tested. No measured case had a halogen, a precursor or a large ligand, or was on Mo or a compound."], "this_network": {"fragments": 39, "steps": {"with a saddle": 58}, "layers": 11}, "how_steps_are_given": "Each functional's list is the reaction energy and the barrier (electronic, in eV), and log10 of the rate constant per second at 200, 300 and 400 °C. All are for the bare face, and count from reactants that lie apart, so crowding changes them. A rate is the constant times each reactant's coverage, and a landing's is for one site at its dose's pressure. The bonds and the prefactor are rev-vdW-DF2's, and the prefactor goes with the electronic barrier at 300 °C. The lists of fastest steps rank only scissions, chosen transfers and desorption, and not additions or most other reverse steps, which may be faster.", "cycle": {"simulation": "rev-vdW-DF2's at 125 °C", "outcome": "self-limited growth, off the film's composition, with solid C favoured", "its last cycle's balance for each Ni atom, to two figures, without traces but with side reactions, which an endless supply of gas can make huge": "Ni(CH2CHCH2)2(g) + 2 SiH4(g) → NiSi2(s) + 1.6 CH3CHCH2(g) + 0.39 CH2CCH2(g) + 3.4 H2(g)", "route": "One closed route along that cycle's net flows, for one unit of NiSi2. Others run beside it, so its net reaction needn't be the balance.", "net": {"reaction": "Ni(CH2CHCH2)2(g) + 2 SiH4(g) → NiSi2(s) + 2 CH3CHCH2(g) + 3 H2(g)", "electronic energy, and free energy at 200, 300 and 400 °C with each gas at 1 bar, in eV": {"rev-vdW-DF2": [-3.09, -4.19, -4.44, -4.69], "r²SCAN+rVV10": [-3.17, -4.27, -4.52, -4.77], "optB88-vdW": [-2.78, -3.89, -4.13, -4.38], "RPBE": [-2.64, -3.75, -3.99, -4.24]}, "agreement": "The functionals agree on the sign at 300 °C, where they differ by up to 0.53 eV, or 12% of its mean size.", "by_other_methods": {"about": "Enthalpy at 298 K, partly from measurement. The gases and the solid's free atoms are in each method, in Gaussians, with rev-vdW-DF2's vibrations. The atoms condense by their elements' measured enthalpies of sublimation (CRC Handbook, 2000), and a compound forms from its elements in rev-vdW-DF2. It has no spin–orbit coupling, whose lowering of a heavy atom would put deposition further downhill. No rate or simulation uses it. Against the tabulated enthalpies of 12 reductions of gaseous halides and oxides by H₂, the mean absolute error was 0.46 eV (20% of the mean size) in ωB97M-V, 0.55 (23%) in ωB97M(2) and 0.35 (15%) in CCSD(T). So ωB97M-V missed our pass mark (0.5 eV and 15%). On the 26 reactions by which the slabs' methods were checked, the mean absolute error was 0.72 eV (21% of the mean size) in ωB97M-V, 0.85 (25%) in ωB97M(2) and 0.32 (9.4%) in CCSD(T). On the 3 that burn ligands, the mean absolute error was 1.68 eV (2.7% of the mean size) in ωB97M-V, 1.68 (2.7%) in ωB97M(2) and 0.32 (2.1%) in CCSD(T) (on the 1 that gave a value). No scored case had Rh or Ir. The double hybrid ωB97M(2) can break down on Ni and Co complexes: it gives 4.0 eV for Ni(CO)4 → Ni + 4 CO, over twice CCSD(T)'s 1.9. No scored case had Co.", "enthalpy_at_25_°C_eV": {"CCSD(T)": -3.02, "ωB97M-V": -3.65, "ωB97M(2)": -1.92}}}, "doses": [{"dose": "Ni(CH2CHCH2)2", "sum": "Ni(CH2CHCH2)2(g) + Si* → NiSi(s) + CH3CHCH2(g) + CH2CHCH*", "steps": [{"step": "Ni(CH2CHCH2)2(g) → Ni(CH2CHCH2)2*", "rev-vdW-DF2": [-3.05, 0.0, 3.8, 3.8, 3.8], "r²SCAN+rVV10": [-3.36, 0.0, 3.8, 3.8, 3.8], "optB88-vdW": [-2.93, 0.0, 3.8, 3.8, 3.8], "RPBE": [-1.37, 0.0, 3.8, 3.8, 3.8]}, {"step": "Ni(CH2CHCH2)2* → Ni(CH2CHCH2)* + CH2CHCH2*", "rev-vdW-DF2": [-0.34, 0.34, 9.6, 10.2, 10.6], "r²SCAN+rVV10": [-0.39, 0.33, 9.6, 10.2, 10.7], "optB88-vdW": [-0.33, 0.35, 9.4, 10.1, 10.5], "RPBE": [-0.48, 0.32, 9.8, 10.4, 10.8], "bonds_at_the_saddle": "Ni–C 2.66 Å", "log10_prefactor": 13.1}, {"step": "Ni(CH2CHCH2)* → Ni* + CH2CHCH2*", "rev-vdW-DF2": [0.02, 0.28, 10.0, 10.5, 10.9], "r²SCAN+rVV10": [0.21, 0.4, 8.8, 9.5, 10.0], "optB88-vdW": [-0.09, 0.2, 10.9, 11.3, 11.5], "RPBE": [-0.12, 0.23, 10.6, 11.0, 11.3], "bonds_at_the_saddle": "Ni–C 2.62 Å", "log10_prefactor": 13.0}, {"step": "CH2CHCH2* → CH2CHCH* + H*", "rev-vdW-DF2": [0.63, 0.92, 4.5, 5.9, 7.0], "r²SCAN+rVV10": [0.54, 0.92, 4.5, 5.9, 7.0], "optB88-vdW": [0.7, 0.98, 3.8, 5.3, 6.5], "RPBE": [0.73, 1.1, 2.5, 4.3, 5.6], "bonds_at_the_saddle": "C–H 1.99 Å", "log10_prefactor": 14.0}, {"step": "CH2CHCH2* + H* → CH3CHCH2*", "rev-vdW-DF2": [-0.22, 0.45, 8.0, 8.8, 9.4], "r²SCAN+rVV10": [-0.21, 0.44, 8.2, 9.0, 9.6], "optB88-vdW": [-0.3, 0.48, 7.7, 8.6, 9.2], "RPBE": [-0.34, 0.48, 7.7, 8.6, 9.2], "bonds_at_the_saddle": "C–H 1.58 Å", "log10_prefactor": 12.8}, {"step": "CH3CHCH2* → CH3CHCH2(g)", "rev-vdW-DF2": [1.38, 1.38, 3.0, 5.4, 7.0], "r²SCAN+rVV10": [1.55, 1.55, 1.2, 3.9, 5.8], "optB88-vdW": [1.37, 1.37, 3.1, 5.5, 7.1], "RPBE": [0.62, 0.62, 11.1, 12.1, 12.7], "log10_prefactor": 17.5}, {"step": "Ni* → Ni(s)", "reaction_energy_eV": {"rev-vdW-DF2": -0.06, "r²SCAN+rVV10": -0.2, "optB88-vdW": -0.02, "RPBE": 0.08}}, {"step": "1/2 Ni(s) + Si* → 1/2 NiSi2(s)", "times": "2", "reaction_energy_eV": {"rev-vdW-DF2": -0.05, "r²SCAN+rVV10": -0.16, "optB88-vdW": -0.03, "RPBE": 0.04}}, {"step": "NiSi2(s) → NiSi(s) + Si*", "reaction_energy_eV": {"rev-vdW-DF2": -0.44, "r²SCAN+rVV10": -0.28, "optB88-vdW": -0.45, "RPBE": -0.49}}]}, {"dose": "SiH4", "sum": "NiSi(s) + CH2CHCH* + 2 SiH4(g) → NiSi2(s) + CH3CHCH2(g) + 3 H2(g) + Si*", "steps": [{"step": "SiH4(g) → SiH4*", "times": "2", "rev-vdW-DF2": [-1.7, 0.0, 5.2, 5.1, 5.1], "r²SCAN+rVV10": [-2.01, 0.0, 5.2, 5.1, 5.1], "optB88-vdW": [-1.55, 0.0, 5.2, 5.1, 5.1], "RPBE": [-1.1, 0.0, 5.2, 5.1, 5.1]}, {"step": "SiH4* → SiH3* + H*", "times": "2", "rev-vdW-DF2": [-0.44, 0.1, 12.1, 12.2, 12.3], "r²SCAN+rVV10": [-0.53, 0.15, 11.6, 11.8, 12.0], "optB88-vdW": [-0.3, 0.09, 12.2, 12.3, 12.4], "RPBE": [-0.38, 0.02, 13.0, 13.0, 13.0], "bonds_at_the_saddle": "Si–H 2.10 Å", "log10_prefactor": 13.1}, {"step": "SiH3* → SiH2* + H*", "times": "2", "rev-vdW-DF2": [0.37, 0.37, 9.9, 10.5, 11.0], "r²SCAN+rVV10": [0.43, 0.43, 9.4, 10.1, 10.7], "optB88-vdW": [0.39, 0.41, 9.6, 10.3, 10.8], "RPBE": [0.35, 0.37, 9.9, 10.5, 11.0], "bonds_at_the_saddle": "Si–H 2.37 Å", "log10_prefactor": 13.8}, {"step": "SiH2* → SiH* + H*", "times": "2", "rev-vdW-DF2": [0.03, 0.34, 10.3, 10.8, 11.2], "r²SCAN+rVV10": [0.02, 0.41, 9.5, 10.2, 10.7], "optB88-vdW": [0.06, 0.37, 9.9, 10.5, 10.9], "RPBE": [-0.06, 0.3, 10.6, 11.1, 11.5], "bonds_at_the_saddle": "Si–H 2.30 Å", "log10_prefactor": 13.8}, {"step": "SiH* → Si* + H*", "times": "2", "rev-vdW-DF2": [-0.02, 0.22, 11.4, 11.7, 12.0], "r²SCAN+rVV10": [0.17, 0.29, 10.7, 11.1, 11.5], "optB88-vdW": [0.01, 0.29, 10.7, 11.2, 11.5], "RPBE": [-0.05, 0.37, 9.9, 10.5, 10.9], "bonds_at_the_saddle": "Si–H 1.91 Å", "log10_prefactor": 13.7}, {"step": "CH2CHCH* + H* → CH2CHCH2*", "rev-vdW-DF2": [-0.63, 0.29, 10.4, 11.0, 11.3], "r²SCAN+rVV10": [-0.54, 0.37, 9.5, 10.2, 10.7], "optB88-vdW": [-0.7, 0.28, 10.5, 11.0, 11.3], "RPBE": [-0.73, 0.37, 9.6, 10.3, 10.7], "bonds_at_the_saddle": "C–H 1.99 Å", "log10_prefactor": 13.5}, {"step": "CH2CHCH2* + H* → CH3CHCH2*", "values": "as above"}, {"step": "CH3CHCH2* → CH3CHCH2(g)", "values": "as above"}, {"step": "NiSi(s) + Si* → NiSi2(s)", "reaction_energy_eV": {"rev-vdW-DF2": 0.44, "r²SCAN+rVV10": 0.28, "optB88-vdW": 0.45, "RPBE": 0.49}}, {"step": "2 H* → H2*", "times": "3", "rev-vdW-DF2": [-0.04, 0.4, 9.3, 10.1, 10.7], "r²SCAN+rVV10": [-0.05, 0.37, 9.7, 10.4, 10.9], "optB88-vdW": [-0.09, 0.4, 9.4, 10.2, 10.7], "RPBE": [-0.01, 0.47, 8.7, 9.6, 10.2], "bonds_at_the_saddle": "H–H 1.59 Å", "log10_prefactor": 13.7}, {"step": "H2* → H2(g)", "times": "3", "rev-vdW-DF2": [0.58, 0.58, 9.0, 9.9, 10.6], "r²SCAN+rVV10": [0.73, 0.73, 7.4, 8.6, 9.5], "optB88-vdW": [0.52, 0.52, 9.7, 10.5, 11.1], "RPBE": [0.37, 0.37, 11.2, 11.7, 12.1], "log10_prefactor": 15.0}]}]}, "competing_reactions": {"fastest_steps_of_each_reactant_and_ligand": {"Ni(CH2CHCH2)2*": [{"step": "Ni(CH2CHCH2)2* → Ni(CH2CHCH2)* + CH2CHCH2*", "values": "as above"}, {"step": "Ni(CH2CHCH2)2* → Ni(CH2CHCH2)(CH2CHCH)* + H*", "rev-vdW-DF2": [0.28, 0.75, 6.2, 7.4, 8.2], "r²SCAN+rVV10": [0.25, 0.75, 6.2, 7.4, 8.2], "optB88-vdW": [0.36, 0.83, 5.4, 6.7, 7.7], "RPBE": [0.33, 0.82, 5.5, 6.8, 7.7], "bonds_at_the_saddle": "C–H 1.81 Å", "log10_prefactor": 14.0}, {"step": "Ni(CH2CHCH2)2* + H* → Ni(CH2CHCH2)* + CH3CHCH2*", "rev-vdW-DF2": [-0.56, 0.81, 4.2, 5.7, 6.8], "r²SCAN+rVV10": [-0.59, 0.91, 3.2, 4.8, 6.0], "optB88-vdW": [-0.64, 0.78, 4.5, 6.0, 7.0], "RPBE": [-0.82, 0.84, 3.8, 5.4, 6.5], "bonds_at_the_saddle": "Ni–C 2.14 Å, C–H 1.65 Å", "log10_prefactor": 12.8}, {"step": "Ni(CH2CHCH2)2* → Ni(CH2CHCH2)2(g)", "rev-vdW-DF2": [3.05, 3.05, -14.1, -8.5, -4.6], "r²SCAN+rVV10": [3.36, 3.36, -17.5, -11.3, -7.0], "optB88-vdW": [2.93, 2.93, -12.8, -7.4, -3.7], "RPBE": [1.37, 1.37, 3.8, 6.3, 8.0], "log10_prefactor": 18.3}], "SiH4*": [{"step": "SiH4* → SiH3* + H*", "values": "as above"}, {"step": "SiH4* → SiH4(g)", "rev-vdW-DF2": [1.7, 1.7, -2.0, 1.0, 3.2], "r²SCAN+rVV10": [2.01, 2.01, -5.3, -1.7, 0.8], "optB88-vdW": [1.55, 1.55, -0.4, 2.4, 4.3], "RPBE": [1.1, 1.1, 4.4, 6.3, 7.6], "log10_prefactor": 16.0}], "CH2CHCH2*": [{"step": "CH2CHCH2* → CH2CHCH* + H*", "values": "as above"}, {"step": "CH2CHCH2* → CH2CCH2* + H*", "rev-vdW-DF2": [0.74, 1.2, 1.6, 3.5, 4.9], "r²SCAN+rVV10": [0.72, 1.16, 2.0, 3.9, 5.2], "optB88-vdW": [0.85, 1.36, -0.1, 2.1, 3.7], "RPBE": [0.84, 1.43, -0.9, 1.5, 3.1], "bonds_at_the_saddle": "C–H 1.89 Å", "log10_prefactor": 14.1}, {"step": "CH2CHCH2* → CH2CH* + CH2*", "rev-vdW-DF2": [0.84, 1.21, 0.1, 2.2, 3.8], "r²SCAN+rVV10": [0.72, 1.18, 0.4, 2.5, 4.0], "optB88-vdW": [0.83, 1.28, -0.6, 1.6, 3.3], "RPBE": [0.9, 1.32, -1.1, 1.3, 2.9], "bonds_at_the_saddle": "C–C 2.10 Å", "log10_prefactor": 12.9}]}, "the_precursor_alone": {"about": "One dose and purge of the precursor on the clean face at 400 °C, in rev-vdW-DF2's simulation.", "gases_given_off_less_taken_up_per_nm2": {"CH2CCH2(g)": 200000, "Ni(CH2CHCH2)2(g)": -170000, "CH3CHCH2(g)": 150000, "H2(g)": 25000, "C2H2(g)": 520, "C2H4(g)": 26, "CH4(g)": 13}, "left_on_each_nm2": {"Ni*": 3.9, "C2*": 3.6}, "one_of_its_routes": "Ni(CH2CHCH2)2(g) → Ni(s) + CH3CHCH2(g) + CH2CCH2(g)", "steps": [{"step": "Ni(CH2CHCH2)2(g) → Ni(CH2CHCH2)2*", "values": "as above"}, {"step": "Ni(CH2CHCH2)2* → Ni(CH2CHCH2)* + CH2CHCH2*", "values": "as above"}, {"step": "CH2CHCH2* → CH2CCH2* + H*", "values": "as above"}, {"step": "Ni(CH2CHCH2)* + H* → Ni* + CH3CHCH2*", "note": "Its top is the highest of several saddles.", "rev-vdW-DF2": [-0.2, 0.44, 8.1, 9.0, 9.6], "r²SCAN+rVV10": [0.0, 0.43, 8.3, 9.1, 9.7], "optB88-vdW": [-0.39, 0.49, 7.7, 8.6, 9.2], "RPBE": [-0.45, 0.47, 7.8, 8.7, 9.3], "bonds_at_the_saddle": "Ni–C 2.01 Å, C–H 1.52 Å", "log10_prefactor": 12.9}, {"step": "CH3CHCH2* → CH3CHCH2(g)", "values": "as above"}, {"step": "CH2CCH2* → CH2CCH2(g)", "rev-vdW-DF2": [1.75, 1.75, -0.7, 2.4, 4.6], "r²SCAN+rVV10": [1.97, 1.97, -3.0, 0.5, 2.9], "optB88-vdW": [1.63, 1.63, 0.6, 3.5, 5.5], "RPBE": [0.88, 0.88, 8.6, 10.1, 11.1], "log10_prefactor": 17.8}, {"step": "Ni* → Ni(s)", "values": "as above"}]}, "by_thermodynamics": {"about": "Each reactant's most favourable overall reaction by itself or with the film, whatever its rate, among the calculated solids and this network's gases, by rev-vdW-DF2's free energy at 300 °C.", "Ni(CH2CHCH2)2": {"reaction": "12/7 Ni2Si(s) + Ni(CH2CHCH2)2(g) → 1/7 Ni31Si12(s) + 7/2 C(s) + 5/2 CH4(g)", "electronic energy, and free energy at 200, 300 and 400 °C with each gas at 1 bar, in eV": {"rev-vdW-DF2": [-4.05, -4.83, -4.98, -5.12], "r²SCAN+rVV10": [-4.15, -4.93, -5.08, -5.22], "optB88-vdW": [-4.08, -4.86, -5.01, -5.15], "RPBE": [-3.46, -4.24, -4.39, -4.53]}, "agreement": "The functionals agree on the sign at 300 °C, where they differ by up to 0.69 eV, or 14% of its mean size."}, "SiH4": {"reaction": "Ni2Si(s) + SiH4(g) → 2 NiSi(s) + 2 H2(g)", "electronic energy, and free energy at 200, 300 and 400 °C with each gas at 1 bar, in eV": {"rev-vdW-DF2": [-0.6, -1.09, -1.18, -1.27], "r²SCAN+rVV10": [-0.51, -1.0, -1.09, -1.19], "optB88-vdW": [-0.48, -0.97, -1.06, -1.16], "RPBE": [-0.32, -0.81, -0.9, -0.99]}, "agreement": "The functionals agree on the sign at 300 °C, where they differ by up to 0.28 eV, or 26% of its mean size."}}, "decomposition_in_the_gas": {"method": "Single points in Gaussian bases in our DFT code, on PBE0-D3(BJ) structures, for the single steps that a search with the learned potential OrbMol-v2 found likeliest. Saddles have transition-state theory's rates, and bonds that break without one a ceiling, from rejoining at every collision. The rates are for 10 Pa of the vapour in 100 Pa of N2, and are forward ones alone, so less is lost where the products rejoin. Surfaces, chains and routes of several steps aren't counted, and can be far faster. Against 5 measured rates of silanes' and aluminium alkyls' eliminations at high pressure, the rates were off by a mean factor of 18.1 in ωB97M-V, 19.8 in PBE0-D3(BJ) and 86.0 in r²SCAN-D4. As free-energy barriers, in ωB97M-V, 8 differences between them of over 0.2 eV (0.68 on average) were 29% off, and 100% had the right sign. So ωB97M-V missed our pass mark (tenfold, with differences under 50% off and 85% right in sign). No transition metal's rate was checked, nor the slowing at low pressure. These rates aren't in the simulation.", "Ni(CH2CHCH2)2": {"fastest_at_400_°C": "Ni(CH2CHCH2)2 → Ni + CH2CHCH2CH2CHCH2", "doubts": ["Some of these results are doubtful; see the notes after them."], "log10 of a ceiling on the calculated channels' forward rate per second at 200, 300 and 400 °C": {"ωB97M-V": [-9.1, -4.5, -1.2], "PBE0-D3(BJ)": [-11.0, -6.0, -2.5], "r²SCAN-D4": [-18.6, -11.8, -7.0], "ωB97M(2)": [-25.7, -17.7, -12.1], "CCSD(T)": [-18.4, -12.1, -7.7]}, "notes_on_the_results": {"doubts": ["The fastest channel, Ni(CH2CHCH2)2 → Ni + CH2CHCH2CH2CHCH2, needs a change of spin, so its real rate may be lower by many powers of ten.", "ωB97M-V's energy of Ni(CH2CHCH2)2 → Ni + CH2CHCH2CH2CHCH2 is 84 kJ/mol below CCSD(T)'s 334 (both electronic), so the main value is unsure.", "The energy of Ni(CH2CHCH2)2 → Ni + CH2CHCH2CH2CHCH2 by ωB97M(2) lies 66 kJ/mol outside the other functionals' 250 to 357 (all electronic). Either side may be wrong."]}}, "SiH4": {"fastest_at_400_°C": "SiH4 → SiH2 + H2", "doubts": ["This molecule is one of the check's. At 837 °C and high pressure, ωB97M-V's rate for single molecules is 7.4 times too slow."], "log10 of the calculated channels' forward rate per second at 200, 300 and 400 °C": {"ωB97M-V": [-13.9, -9.4, -6.3], "PBE0-D3(BJ)": [-14.8, -10.2, -6.9], "r²SCAN-D4": [-15.2, -10.5, -7.2], "ωB97M(2)": [-14.9, -10.2, -7.0], "CCSD(T)": [-14.4, -9.8, -6.7]}}}}, "simulated_growth": {"about": "Simulated every 25 °C. Growth is the metal's atoms a nm² in the last cycle, and counts from 0.15. It's unlimited, as in chemical vapour deposition, if it's over 30 or if a dose of the precursor by itself still deposits over a quarter as much after 200 to 1,900 s of it, on the shared steps, which lack any traps or routes that this cycle's add. That deposit may then still be changing, by tenfold or more. What one reactant deposits otherwise is named at about that share, and etching is a net loss of the metal. Such rates assume an endless supply of gas. Self-limited growth needn't be saturated, since the cycle may clear the residues that stop a reactant by itself. A window is where growth is self-limited, the metal's share of the deposit is within 9 at.% of the film's, the precursor doesn't go on depositing with its residues, and no foreign solid is named. One is named only if it's favoured at the end of every dose (in unlimited growth, of the precursor's), among the elements and the incomplete set of compounds, nearly all binary, that were calculated. The face also has to hold over one atom a nm² of each of its foreign elements, even if only in whole ligands, so a solid may be favoured within a window too. Of several, the one that gains most for each of its atoms is named, though another may be more stable. Wherever growth passed those tests as self-limited, up to five cycles were also run with the precursor's dose 100 times as long, and likewise with that of any co-reactant with Al or Zn. The precursor's part of a deposit is its metal, and that co-reactant's is all the rest. Unless that part was then under 4.5 atoms a nm², or under 7.5 times the usual growth, whole runs followed with the dose 10 and 100 times as long, and one that swings gives its mean. A rise from one length to the next is steep if each usual dose's length adds over 0.15 atoms a nm², and over a quarter of the usual growth. Growth doesn't count as self-limited where that part passes 45 atoms a nm² (80 for the precursor on a metal, with a co-reactant of Si or B, or with one of Al or Zn where the precursor alone deposits under 0.15) with or after a steep rise, even if it then levels off. Where the hundredfold dose gave under 45, but over 13.5 and over 22.5 times the usual growth, a dose 1,000 times as long was run too, which counts only if its own rise is steep. All those runs start from the clean face, which a longer dose can poison sooner, so a rise can be missed. The amounts are given up to 400 °C, and not for the further runs. All four functionals put every checked deposition from a halide, a carbonyl or RuO4 too far uphill, by about half of its enthalpy's mean size, so a lack of growth, or etching, may be false even where they agree.", "doubt": "Any metal from the precursor by itself grows at this compound face's rates, though it would soon cover the face, so such growth may be false. As the precursor lands, a ligand already lets go of much of its hold on the metal, so its binding includes that, and its first barriers aren't those of the whole molecule. Whether a search finds such a form is partly chance, and can make similar precursors' binding differ by over 2 eV. The precursor's carbon has no sink in the model's main runs, so any that stays shuts the face, and limits the growth by assumption. A lack of deposition by the precursor alone, or a window's upper end, is therefore no sign that it's stable. In the other limit, if its carbon can also become graphite with no barrier, which may be too easy, the precursor alone first goes on depositing at 125 °C in rev-vdW-DF2. Only bare C atoms and chains become graphite, so any other fragments can jam the face, and delay that by over 100 K. Growth counts as self-limited at 150 °C in optB88-vdW, though it's unlimited at a lower temperature. Only thresholds tell the two apart, so it may still rise in step with the dose. In rev-vdW-DF2 at 175 to 300 °C a dose converts or removes nearly all of the main solid in the one layer within reach, so with a deeper reach it might go on. Near or below the simulated amounts of Si*, DFT's layers rebuild the face or react, so their saturation is unsure, and a real face may go on reacting.", "rev-vdW-DF2": {"outcomes": {"50 to 150 °C": "self-limited growth, off the film's composition, with solid C favoured", "175 °C": "self-limited growth, off the film's composition, with solid C favoured; a dose converts or removes nearly all of the main solid within reach, so the amounts may depend on that assumed depth", "200 to 300 °C": "unlimited growth, off the film's composition, with solid C favoured; a dose converts or removes nearly all of the main solid within reach, so the amounts may depend on that assumed depth", "325 to 650 °C": "unlimited growth, off the film's composition, with solid C favoured"}, "°C": [100, 150, 200, 250, 300, 350, 400], "Ni in a cycle": [2.5, 8.4, 46, 90, 580, 7600, 93000], "Si in a cycle": [5.1, 17, 93, 180, 1200, 15000, 190000], "Ni from the precursor alone, with no sink for its carbon": [0, 0.32, 1.7, 21, 460, 180000, 170000], "the same if its residues can form solids": [0, 0.43, 2.7, 23, 500, 180000, 170000], "Ni from the precursor alone, if its residues can form solids, and its carbon graphite, with no barrier": [0, 1.9, 5.6, 45, 750, 180000, 170000], "atoms a nm² in a cycle with longer doses of Ni(CH2CHCH2)2": {"125 °C": {"times as long": [1, 10, 100], "Ni": [4.8, 10, 43], "Si": [9.5, 21, 85]}}, "C left in broken ligands by its first dose": [8.7, 2.9, 3.9, 4.0, 5.6, 3.9, 7.3]}, "r²SCAN+rVV10": {"outcomes": {"50 to 125 °C": "self-limited growth, off the film's composition, with solid SiC favoured", "150 °C": "self-limited growth, off the film's composition, with solid C favoured", "175 °C": "growth, off the film's composition, with solid C favoured; the deposit rises steeply with a longer dose of Ni(CH2CHCH2)2, to several layers", "200 to 325 °C": "unlimited growth, off the film's composition, with solid C favoured; a dose converts or removes nearly all of the main solid within reach, so the amounts may depend on that assumed depth", "350 to 650 °C": "unlimited growth, off the film's composition, with solid C favoured"}, "°C": [100, 150, 200, 250, 300, 350, 400], "Ni in a cycle": [2.4, 8.5, 40, 91, 390, 3000, 23000], "Si in a cycle": [4.7, 17, 80, 180, 780, 6100, 46000], "Ni from the precursor alone, with no sink for its carbon": [0.0054, 0.42, 0.83, 12, 260, 2900, 23000], "the same if its residues can form solids": [0.0053, 0.43, 0.97, 15, 280, 3200, 25000], "Ni from the precursor alone, if its residues can form solids, and its carbon graphite, with no barrier": [0, 1.8, 7.5, 56, 620, 5600, 170000], "atoms a nm² in a cycle with longer doses of Ni(CH2CHCH2)2": {"175 °C": {"times as long": [1, 10, 100], "Ni": [12, 46, 120], "Si": [24, 93, 240]}}, "C left in broken ligands by its first dose": [9.0, 8.6, 6.1, 5.7, 10, 8.8, 7.0]}, "optB88-vdW": {"outcomes": {"50 °C": "self-limited growth, off the film's composition, with solid SiC favoured", "75 to 100 °C": "self-limited growth, off the film's composition, with solid C favoured", "125 °C": "unlimited growth, off the film's composition, with solid C favoured", "150 °C": "self-limited growth, off the film's composition, with solid C favoured", "175 to 200 °C": "growth, off the film's composition, with solid C favoured; the deposit rises steeply with a longer dose of Ni(CH2CHCH2)2, to several layers", "225 to 300 °C": "unlimited growth, off the film's composition, with solid C favoured; a dose converts or removes nearly all of the main solid within reach, so the amounts may depend on that assumed depth", "325 to 650 °C": "unlimited growth, off the film's composition, with solid C favoured"}, "°C": [100, 150, 200, 250, 300, 350, 400], "Ni in a cycle": [2.7, 5.0, 14, 68, 1400, 23000, 170000], "Si in a cycle": [5.5, 9.9, 28, 140, 2700, 47000, 340000], "Ni from the precursor alone, with no sink for its carbon": [0, 0.13, 0.018, 0.028, 950, 180000, 170000], "Ni from the precursor alone, if its residues can form solids, and its carbon graphite, with no barrier": [0, 2.5, 4.7, 73, 2000, 180000, 170000], "atoms a nm² in a cycle with longer doses of Ni(CH2CHCH2)2": {"150 °C": {"times as long": [1, 10, 100], "Ni": [5.0, 8.6, 41], "Si": [9.9, 17, 82]}, "175 °C": {"times as long": [1, 10, 100], "Ni": [6.6, 25, 59], "Si": [13, 51, 120]}, "200 °C": {"times as long": [1, 10, 100], "Ni": [14, 54, 160], "Si": [28, 110, 320]}}, "C left in broken ligands by its first dose": [8.6, 1.5, 2.4, 2.5, 6.8, 4.2, 6.0]}, "RPBE": {"outcomes": {"50 to 75 °C": "self-limited growth, off the film's composition", "100 to 400 °C": "unlimited growth, off the film's composition, with solid C favoured", "425 to 600 °C": "unlimited growth, off the film's composition", "625 to 650 °C": "unlimited growth, off the film's composition, with solid C favoured"}, "°C": [100, 150, 200, 250, 300, 350, 400], "Ni in a cycle": [2.7, 3.8, 4.4, 17, 70000, 150000, 150000], "Si in a cycle": [5.5, 7.7, 8.8, 34, 86000, 160000, 160000], "Ni from the precursor alone, with no sink for its carbon": [8.0, 230, 4000, 35000, 130000, 170000, 170000], "Ni from the precursor alone, if its residues can form solids, and its carbon graphite, with no barrier": [8.0, 230, 4000, 35000, 130000, 180000, 170000], "C left in broken ligands by its first dose": [6.3, 0.59, 0.0096, 0.04, 0.19, 0.79, 0.3]}, "rev-vdW-DF2, if every adsorbate crowds every other": {"50 to 325 °C": "no growth of Ni2Si", "350 to 650 °C": "unlimited growth, off the film's composition, with solid C favoured"}}, "one_simulated_cycle": {"about": "Cycle 100 of rev-vdW-DF2's simulation at 125 °C, on each nm². Only the largest amounts are given.", "doses": [{"dose": "Ni(CH2CHCH2)2", "gases_given_off_less_taken_up": {"CH3CHCH2(g)": 5.5, "Ni(CH2CHCH2)2(g)": -4.8, "CH2CCH2(g)": 1.8, "C2H2(g)": 0.029}, "left_after_its_purge": {"Si*": 14, "CH2CHCH*": 2.5, "C2*": 1.8, "CH2CHCH2*": 0.43}, "change_in_solids": {"NiSi(s)": 7.8, "NiSi2(s)": -3.0}}, {"dose": "SiH4", "gases_given_off_less_taken_up": {"H2(g)": 16, "SiH4(g)": -9.5, "CH3CHCH2(g)": 2.2, "C2H4(g)": 0.023}, "left_after_its_purge": {"Si*": 15, "C2*": 1.1, "CH2CHCH2*": 0.68, "CHC*": 0.38, "CH2C*": 0.36}, "change_in_solids": {"NiSi2(s)": 7.8, "NiSi(s)": -7.8}}]}, "simulated_window_up_to_400_°C": {"rev-vdW-DF2": "none", "r²SCAN+rVV10": "none", "optB88-vdW": "none", "RPBE": "none", "agreement": "No functional has one.", "rev-vdW-DF2, if every adsorbate crowds every other": "none", "self-limited growth, without the window's other conditions": {"rev-vdW-DF2": "50 to 175 °C", "r²SCAN+rVV10": "50 to 150 °C", "optB88-vdW": "50 to 100 and 150 °C", "RPBE": "50 to 75 °C"}}}